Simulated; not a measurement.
{"formula": "Ba2Eu2Cu2Ti2O11", "space_group": "P4/mmm", "property": "orbital make-up of the electronic states", "method": {"name": "r²SCAN+U (U = 3 eV on Cu and 1.4 eV on Ti), with Löwdin's projections of the states", "program": "our DFT code", "known_error": "In our tests on eleven compounds of Cr to Ni, VASP's U, which acts on other orbitals than our DFT code's, gave the d states 1 to 9 points more of the valence edge, in one made the lowest empty state another band's, and moved the d states' centre up by up to 0.4 eV and the anion's p down by up to 0.6 in the five where those were compared, while another choice of orbitals often changes a share by 10 to 60% of itself."}, "notes": ["Our DFT code projects the states on free atoms' orbitals, made orthogonal by Löwdin's method, and our own script averages over energy, so counts and shares are approximate.", "A shell's centre is the mean energy of the middle 80% of its filled states, over all its element's atoms, and its marks are the means around their 10% and 90% points. Its count includes its share of the bonds, so a formally empty shell has one too.", "What a shell has below the lowest energy that is counted, as in the 2s bands of N, O and F, is left out, so its count can be short.", "Energies are from the Fermi level, and states are counted down to −12 eV, or −17 for Ba 5p. A shell may have gaps between its marks, so its centre is a mean and needn't be a level. Weight in a distant band can pull a mark far out, and the centre too.", "The U lowers the filled states of the shell that it acts on and raises the empty ones, so these figures depend on its size.", "Densities of states are of both spins, and are converged to about 5%, except beside narrow peaks and in dips. Those at the Fermi level are averaged over about 0.1 eV, so beside a steep edge they take in its tail.", "The rest of the states lies in shells that aren't named, such as most elements' outer s, or in no orbital, as between the atoms. Most metals' empty p shells aren't projected on, so their neighbours' counts and shares take in part of that weight.", "The empty d shell of Ba is projected on for the shares, and not for the counts.", "The d shells of Ba and Eu are wide enough to take in part of the neighbours' states, so their weight in the filled states and at the Fermi level can be too high.", "These states are calculated without spin–orbit coupling, which would split Ba 5p and Eu 4f.", "The remaining notes are on the crystal's structure and ground state.", "r²SCAN can make the volume of a compound of divalent Eu 5% too small. It also binds trivalent Eu too weakly, by about 0.6 eV for each Eu atom beyond its usual error, in our test against measurement.", "r²SCAN+U can choose the wrong magnetic order, or give one to a crystal that really has none."], "caution": "The crystal's structure or ground state is in some doubt; see the notes after the results.", "structure": {"cell": {"a": 3.901, "c": 15.701}, "sites": [["Ba", "2g", 0, 0, 0.2658], ["Eu", "1a", 0, 0, 0], ["Eu", "1b", 0, 0, 0.5], ["Cu", "2h", 0.5, 0.5, 0.3929], ["Ti", "2h", 0.5, 0.5, 0.1254], ["O", "1c", 0.5, 0.5, 0], ["O", "2h", 0.5, 0.5, 0.2444], ["O", "4i", 0, 0.5, 0.1139], ["O", "4i", 0, 0.5, 0.4063]], "relaxed_in": "r²SCAN+U (U = 3 eV on Cu and 1.4 eV on Ti)", "starting_structure": "a calculated one from the Materials Project"}, "values": {"filled_shells": {"Ba 5p": {"electrons_per_atom": 5.9, "centre_eV": -11.0, "lower_mark_eV": -11.3, "upper_mark_eV": -9.8}, "Eu 5d": {"electrons_per_atom": 1.1, "centre_eV": -3.15, "lower_mark_eV": -5.2, "upper_mark_eV": -1.3}, "Eu 4f": {"electrons_per_atom": 6.3, "centre_eV": -0.96, "lower_mark_eV": -1.6, "upper_mark_eV": -0.2}, "Cu 3d": {"electrons_per_atom": 9.2, "centre_eV": -3.59, "lower_mark_eV": -5.3, "upper_mark_eV": -1.3}, "Ti 3d": {"electrons_per_atom": 1.9, "centre_eV": -3.63, "lower_mark_eV": -4.7, "upper_mark_eV": -1.8}, "O 2p": {"electrons_per_atom": 5.0, "centre_eV": -2.5, "lower_mark_eV": -4.7, "upper_mark_eV": -0.8}}, "states_at_the_fermi_level_per_eV_per_atom": 0.31, "mean_states_per_eV_per_atom_in_ranges_from_the_fermi_level": {"−1.5 to 0 eV": 1.1, "−0.3 to 0 eV": 0.6, "0 to 0.3 eV": 0.17, "0 to 1.5 eV": 0.078}, "shares_at_the_fermi_level_percent": {"Eu 4f": 66, "O 2p": 27, "Cu 3d": 3, "the rest": 2}, "states_at_the_fermi_level_per_eV_per_atom_of_its_element": {"Ba 5d": 0.008, "Eu 5d": 0.01, "Eu 4f": 1.93, "Cu 3d": 0.098, "Ti 3d": 0.012, "O 2p": 0.14}}, "ground_state": {"method": "r²SCAN+U", "program": "our DFT code", "energy_above_hull_meV_per_atom": 8, "magnetic_order": "antiferromagnetic"}, "notes_on_the_results": {"notes": ["Within 1.5 eV of the Fermi level the density of states, per eV and atom and averaged over about 0.1 eV, is highest (1.74) at −1.40 eV. It stays above half of that from −2.18 to −0.68 eV, which reaches beyond those 1.5 eV. Unaveraged, it is under 0.002, as in a gap or a very light band, from about +0.22 to +0.67 eV.", "The remaining notes are on the crystal's structure and ground state.", "Its Eu has a moment of about 6 μB, which marks it as trivalent, or nearly so. The real trivalent ion has no moment in its ground state, since its orbital moment, which is left out here, cancels its spin. r²SCAN+U also puts its one empty majority-spin 4f level at or just above the Fermi level, which closes any real gap or makes it far too narrow.", "The electrons with a U may settle in several states, and this is the lowest that a search found in this cell.", "r²SCAN puts europium's filled 4f states too high, which often closes a gap. In that functional the crystal's electrons nearly fill whole bands, so the real one may well be a semiconductor."]}, "run_times": {"this_property": ["Our DFT code, r²SCAN+U single point with density of states, 4 runs (38 atoms, 720-point k-mesh for the density of states, spin-polarised): from 12 min (147 k-points) to 27 min (400 k-points) on 16 vCPUs (AMD EPYC), summing to 78 min.", "Of these, the runs added for the analysis of the shells (methods run: r²SCAN+U) used 10 vCPU-hours.", "Of these, the runs added for the analysis of the Fermi level (methods run: r²SCAN+U) used 10 vCPU-hours.", "A calculation may also rest on runs that weren't added for it."]}}